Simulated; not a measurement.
{"formula": "BaZnGaAl2", "space_group": "I4mm", "property": "orbital make-up of the electronic states", "method": {"name": "r²SCAN, with Löwdin's projections of the states", "program": "our DFT code", "known_error": "In our tests on 61 crystals, our DFT code and VASP agreed within 0.05 eV on a centre and 1 point on a share nine times in ten, but another choice of orbitals often changes a share by 10 to 60% of itself, and typically moves a centre by 0.1 eV, or by 0.3 for an early metal's d and 0.7 for a metal's p."}, "notes": ["Our DFT code projects the states on free atoms' orbitals, made orthogonal by Löwdin's method, and our own script averages over energy, so counts and shares are approximate.", "A shell's centre is the mean energy of the middle 80% of its filled states, over all its element's atoms, and its marks are the means around their 10% and 90% points. Its count includes its share of the bonds, so a formally empty shell has one too.", "In our tests against measurement (in arXiv:1505.05245 and arXiv:2007.11150), r²SCAN put the d states of Zn and Cd 1.6 to 3.2 eV too high.", "Energies are from the Fermi level, and states are counted down to −17 eV. A shell may have gaps between its marks, so its centre is a mean and needn't be a level. Weight in a distant band can pull a mark far out, and the centre too.", "Densities of states are of both spins, and are converged to about 5%, except beside narrow peaks and in dips. Those at the Fermi level are averaged over about 0.1 eV, so beside a steep edge they take in its tail.", "The rest of the states lies in shells that aren't named, such as most elements' outer s, or in no orbital, as between the atoms. Most metals' empty p shells aren't projected on, so their neighbours' counts and shares take in part of that weight.", "The empty d shell of Ba is projected on for the shares, and not for the counts.", "The d shell of Ba is wide enough to take in part of the neighbours' states, so its weight at the Fermi level can be too high.", "These states are calculated without spin–orbit coupling, which would split Ba 5p."], "structure": {"cell": {"a": 4.4, "c": 11.474}, "sites": [["Ba", "2a", 0, 0, 0], ["Zn", "2a", 0, 0, 0.3802], ["Ga", "2a", 0, 0, 0.6151], ["Al", "4b", 0, 0.5, 0.2514]], "relaxed_in": "r²SCAN", "starting_structure": "a calculated one from the Open Quantum Materials Database"}, "values": {"filled_shells": {"Ba 5p": {"electrons_per_atom": 5.9, "centre_eV": -13.31, "lower_mark_eV": -13.5, "upper_mark_eV": -12.0}, "Zn 3d": {"electrons_per_atom": 9.9, "centre_eV": -7.42, "lower_mark_eV": -7.5, "upper_mark_eV": -7.3}, "Ga 4s": {"electrons_per_atom": 1.3, "centre_eV": -6.2, "lower_mark_eV": -8.6, "upper_mark_eV": -2.4}, "Ga 4p": {"electrons_per_atom": 2.7, "centre_eV": -2.51, "lower_mark_eV": -7.2, "upper_mark_eV": -0.5}, "Al 3p": {"electrons_per_atom": 2.5, "centre_eV": -2.91, "lower_mark_eV": -7.7, "upper_mark_eV": -0.6}}, "states_at_the_fermi_level_per_eV_per_atom": 0.37, "mean_states_per_eV_per_atom_in_ranges_from_the_fermi_level": {"−1.5 to 0 eV": 0.47, "−0.3 to 0 eV": 0.4, "0 to 0.3 eV": 0.24, "0 to 1.5 eV": 0.32}, "shares_at_the_fermi_level_percent": {"Al 3p": 36, "Ba 5d": 26, "Ga 4p": 20, "Zn 3d": 1, "Ga 4s": 1, "the rest": 16}, "states_at_the_fermi_level_per_eV_per_atom_of_its_element": {"Ba 5d": 0.49, "Zn 3d": 0.014, "Ga 4s": 0.013, "Ga 4p": 0.38, "Al 3p": 0.33}}, "ground_state": {"method": "r²SCAN", "program": "our DFT code", "energy_above_hull_meV_per_atom": 0, "magnetic_order": "none"}, "notes_on_the_results": {"notes": ["Within 1.5 eV of the Fermi level the density of states, per eV and atom and averaged over about 0.1 eV, is highest (0.66) at −1.10 eV. It stays above half of that from −2.43 to +0.08 eV, which reaches beyond those 1.5 eV. Within 1.5 eV of the Fermi level it is lowest (0.17) at +0.80 eV."]}, "run_times": {"this_property": ["Our DFT code, r²SCAN single point with density of states, 2 runs (5 atoms, 9×9×9 k-mesh, 16×16×16 k-mesh for the density of states): 50 to 58 s each on 4 vCPUs (AMD EPYC).", "Of these, the runs added for the analysis of the shells (methods run: r²SCAN) used 3.3 vCPU-minutes.", "Of these, the runs added for the analysis of the Fermi level (methods run: r²SCAN) used 3.9 vCPU-minutes.", "A calculation may also rest on runs that weren't added for it."]}}